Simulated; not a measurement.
{"property": "adsorption energy", "adsorbate": "SiMe3(NMe2)", "adsorbate_name": "(dimethylamino)trimethylsilane", "adsorbate_formula": "C5H15NSi", "surface": "bare wurtzite ZnO(10-10)", "series": ["Adsorption of trimethylsilyl compounds, Me3SiX, on bare wurtzite ZnO(10-10), changing the group X", "Adsorption of SiMe3(NMe2) on the bare nonpolar faces of hexagonal semiconductors, changing the compound", "Adsorption of SiMe3(NMe2) on bare oxides, changing the oxide", "Adsorption of SiMe3(NMe2) on wurtzite ZnO(10-10), changing how the surface is ended"], "definition": "The energy of the slab with one adsorbate, less those of the relaxed clean slab and the free adsorbate, so that a negative one means binding. It has no zero-point, thermal or spin–orbit term.", "method": "Plane-wave PAW DFT, with a dipole correction and Gaussian smearing of 0.01 eV, extrapolated to none. r²SCAN+rVV10 relaxed the slabs at a cutoff of 570 eV with the Γ point. rev-vdW-DF2, RPBE-D3, HSE06-D3 and ωB97M-V are self-consistent single points on those structures, at 510 eV (570 for ωB97M-V). D3 is the dftd3 library's, with zero damping for RPBE and Becke–Johnson damping for HSE06. The free adsorbate is in a box, at Γ, relaxed from a conformer that the learned potential OrbMol chose. The DFT code's cutoffs are the middle of a smooth edge, and its single points have its search for lower electronic states. The slab's runs have no spin, and that with the adsorbate was tested for a magnetic state.", "slab": "The slab was cut from the bulk crystal, with 4 bilayers, of which the lowest 2 are held. Its back is bare and relaxed. Its cell has 64 Zn and 64 O, and one adsorbate on one side, which is 0.75 per nm².", "search": "The learned potential PET-MAD with D3 and another learned potential proposed poses from 240 starts and 48 further moves. DFT took a few steps in 10 trials, and went on to relax 5. The search was for the whole molecule, and didn't look for its reactions, whose products may lie much lower. Starts were put in contact, so a barrier may lie between the gas and a structure here.", "known_errors": "Against 25 measured energies of small molecules on bare MgO, TiO₂ and ZnO, r²SCAN+rVV10 passed our check. It missed them by 0.12 eV on average (20% of their mean), always binding too strongly, and changes between like cases by 0.08 eV (23%). The other methods' errors in the energies were 9% in rev-vdW-DF2, 17% in RPBE-D3, 24% in HSE06-D3 and 19% in ωB97M-V. None of those adsorbates had Si, so this case counts as unchecked. In 76 adsorptions of molecules on silicon and, less often, its oxide and nitride, mostly weak ones, the mean differences from our values corrected to CCSD(T) were 8% (0.05 eV) for r²SCAN+rVV10, 10% for rev-vdW-DF2, 12% for ωB97M-V, 15% for RPBE-D3 and 17% for HSE06-D3. In 70 random cases, two searches that were at least as thorough as this one differed by over 0.05 eV in five (by up to 1.2 eV, or about 50%), and in a sixth only one of them found a minimum with the molecule whole. So a lower structure is missed in a few per cent or more. In 25 cases, 1.3 to 2 times the area moved the energy by 0.02 eV on average (1%), and 0.19 at most. In 27 cases on nine crystalline faces, a slab half as thick again moved it by 0.01 eV on average (1%) and 0.08 at most, but on rutile TiO₂(110) the thickness moved it by up to 0.3 eV (12%).", "adsorption_energy_eV": {"r²SCAN+rVV10": -1.68, "rev-vdW-DF2": -1.39, "RPBE-D3": -1.64, "HSE06-D3": -1.63, "ωB97M-V": -1.67}, "agreement": "The 5 functionals agree on the sign. They span 0.29 eV, or 17% of r²SCAN+rVV10's value.", "log10_of_the_desorption_rate_per_s": {"about": "Only an estimate, which takes the binding energy for the barrier. Its prefactor of 1e16 per second is assumed, and could be off by two or three powers of ten. Each 0.1 eV of error in the energy is about another, and r²SCAN+rVV10 mostly binds too strongly, so the true rate is probably higher, and may lie outside the range. A reaction may come first.", "150 °C": {"r²SCAN+rVV10": -4, "range_over_the_functionals": [-4, -1]}, "300 °C": {"r²SCAN+rVV10": 1, "range_over_the_functionals": [1, 4]}}, "in_r²SCAN+rVV10": {"geometry": {"about": "A bond here is a distance within 0.4 Å of the sum of two covalent radii, or 0.3 Å with H.", "binding": "Its N is bonded to 1 Zn of the surface.", "bonds_to_the_surface": {"adsorbate N (which had bonds to 2 C and 1 Si) to surface Zn (which had bonds to 3 O)": {"ang": [2.13], "bond_index_ICOBI": [0.23]}}, "height_of_its_lowest_N_over_the_outermost_O_ang": 2.14, "its_most_changed_bonds_free_and_adsorbed_ang": {"Si–N": [[1.735, 1.816]], "C–N": [[1.449, 1.49], [1.449, 1.481]], "Si–C": [[1.869, 1.853], [1.877, 1.869], [1.869, 1.867]]}, "angles_free_and_adsorbed_deg": {"at its bonded N": [[111.6, 120.0, 120.1], [108.1, 110.6, 110.8]]}, "largest_move_in_the_slab_but_for_H_ang": {"Zn": 0.45}, "shortest_distance_to_its_periodic_images_ang": 5.53}, "parts_of_the_energy_eV": {"straining_the_slab": 0.37, "straining_the_adsorbate": 0.27, "between_its_periodic_images_without_the_slab": 0.0, "joining_the_two_in_those_shapes": -2.32}, "rVV10's_term_within_the_whole_eV": -0.54, "bader_charges_e": {"net_on_the_adsorbate's_atoms": 0.14, "at_its_closest_bonds_before_and_after": {"adsorbate N (which had bonds to 2 C and 1 Si)": [-1.51, -1.44], "surface Zn (which had bonds to 3 O)": [1.25, 1.27]}}, "dipole_of_the_free_adsorbate_debye": 0.21, "shift_of_the_vacuum_level_on_adsorption_eV": -1.02, "other_relaxed_structures": [{"binding": "Its C is near enough to the surface's Zn for a long or partial bond.", "closest_bonds": ["adsorbate C (which had bonds to 3 H and 1 Si) to surface Zn (which had bonds to 3 O), 2.62 Å"], "energy_from_the_same_zero_eV": -0.97}], "structure": {"about": "In Å, from the slab's nearest atom, with z along the outward normal.", "cell_ang": [[12.903, 0.0, 0.0], [0.0, 10.392, 0.0], [0.0, 0.0, 30.0]], "adsorbate": ["Si 1.06 -1.12 2.97", "C 0.99 -2.97 2.93", "H 0.84 -3.32 1.91", "H 1.95 -3.37 3.30", "H 0.20 -3.38 3.56", "C 2.65 -0.53 2.19", "H 2.91 -1.23 1.39", "H 3.47 -0.57 2.91", "H 2.59 0.51 1.84", "C 0.97 -0.53 4.74", "H 1.15 0.55 4.84", "H 1.75 -1.04 5.32", "H 0.01 -0.76 5.21", "C -1.53 -1.30 2.19", "N -0.34 -0.43 2.06", "C -0.70 0.92 2.58", "H -1.35 -2.27 1.72", "H -2.39 -0.84 1.69", "H -1.81 -1.45 3.24", "H 0.16 1.59 2.51", "H -1.05 0.85 3.62", "H -1.49 1.35 1.96"], "nearest_atoms_of_the_slab": ["Zn 0.00 0.00 0.00", "O -0.01 -3.26 -0.11", "Zn 3.21 0.14 -0.40", "O 3.21 -3.24 -0.06", "Zn -3.21 0.14 -0.46", "O 3.23 1.97 -0.09", "O 0.02 1.90 -0.12", "Zn -1.62 -2.62 -0.95", "O -3.21 1.95 -0.06", "O -3.21 -3.25 -0.08", "O 1.58 -0.66 -1.00", "O -1.58 -0.66 -1.02", "Zn 1.61 -2.62 -0.94", "Zn 0.00 -5.07 -0.48", "Zn -1.58 2.51 -0.92", "O 4.83 -0.67 -1.04", "Zn 4.83 -2.63 -0.89", "Zn 1.60 2.52 -0.93", "O -4.84 -0.67 -1.05", "Zn 3.22 -5.04 -0.44"]}}, "orbital_levels_from_the_vacuum_eV": {"about": "A thin slab's edges differ from a thick crystal's, and may be those of either face. An empty level within 1.2 eV of the vacuum is left out.", "r²SCAN+rVV10": {"clean_slab_over_the_whole_zone": {"highest_filled": -5.9, "lowest_empty": -4.64}, "free_adsorbate": {"highest_filled": -4.97}, "with_the_adsorbate_on_the_mesh": {"highest_filled": -4.89, "lowest_empty": -3.6, "shares_of_those_on_the_adsorbate": [0.0, 0.02]}}, "HSE06": {"clean_slab_over_the_whole_zone": {"highest_filled": -6.7, "lowest_empty": -4.16}, "free_adsorbate": {"highest_filled": -5.67}, "with_the_adsorbate_on_the_mesh": {"highest_filled": -5.75, "lowest_empty": -3.17, "shares_of_those_on_the_adsorbate": [0.0, 0.02]}}}, "runs_below": "They are those on the slab with its adsorbate, and any that ran out of memory. The references' had like inputs, and are left out with their warnings. The first steps were stopped after six on purpose, which the DFT code can call a failure.", "run_times": ["relaxations with a learned potential, and not DFT (150 atoms): 64 s on one shared H100.", "search for poses with the learned potential PET-MAD-S 1.6.0 and D3 (150 atoms): 2,838 s on 16 vCPUs (AMD EPYC).", "r²SCAN+rVV10 first steps from several poses in the DFT code, 3 runs (150 atoms): 257 to 534 s each on 8 vCPUs (AMD EPYC).", "r²SCAN+rVV10 relaxation, 5 runs (150 atoms): 48 to 204 s each on 8 vCPUs (AMD EPYC, Intel Xeon).", "run in the DFT code that needed more memory: 126 s on 8 vCPUs (AMD EPYC).", "r²SCAN+rVV10 single point (150 atoms): 180 s on 16 vCPUs (AMD EPYC).", "r²SCAN+rVV10 single point, 2 runs (150 atoms): 181 to 195 s each on 8 vCPUs (AMD EPYC).", "rev-vdW-DF2 and RPBE single points (150 atoms): 70 s on 8 vCPUs (AMD EPYC).", "HSE06 single point (150 atoms): 20 s on one H200.", "ωB97M-V single point (150 atoms): 25 s on one H200."]}